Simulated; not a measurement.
{"formula": "USeCl", "space_group": "P-1", "property": "magnetic ground state among collinear orders", "method": {"name": "r²SCAN+rVV10", "program": "dft", "known_error": "On compounds of Ce, Yb and the actinides in our tests, it told rightly whether a magnet has a net moment or is an antiferromagnet in 29 of 41, and gave moments to 30 of 43 that have no magnetic order. Its competing phases and elements may have used any of our builds. Put on one zero, their energies agreed within 0.13 meV per atom in nine of ten, but about one magnetic run in fifty ended in another state."}, "notes": ["The moments are spins alone, and a site's is that within a sphere whose radius is about 0.4 of its atom's shortest bond.", "A label such as U2 counts that element's sites, in the structure's order.", "The values with spin–orbit coupling rest on a further run, with no atom moved and the spins started along c. All the others leave it out. A small change in an actinide's spin doesn't show that the coupling matters little.", "A partly filled 5f shell has several states in r²SCAN, and a calculation can end in one that is up to 0.1 eV per atom above the lowest, with another gap and another ranking of the magnetic orders. An order of the 5f electrons can distort a crystal far more here than it really does: in our tests it strained a cubic one by 3.5%.", "The moments on uranium are the spins alone, without the orbital moment, which opposes the spin and is usually as large or larger. The real moments on uranium, and their order, may be quite different, or they may vanish.", "r²SCAN puts the filled 5f levels of uranium too high and the empty ones too low, so the real gap may be much wider than r²SCAN's.", "With spin–orbit coupling a gap in r²SCAN+rVV10 is usually too narrow, so it needn't be nearer the real one than the gap without."], "caution": "Some of these results are doubtful; see the notes after them.", "structure": {"cell": {"a": 5.678, "b": 7.278, "c": 8.784, "alpha": 89.82, "beta": 89.81, "gamma": 71.61}, "sites": [["U", "2i", 0.1703, 0.1987, 0.1245], ["U", "2i", 0.171, 0.1975, 0.6267], ["Se", "2i", 0.2815, 0.9162, 0.3751], ["Se", "2i", 0.2813, 0.9156, 0.876], ["Cl", "2i", 0.2378, 0.4359, 0.3737], ["Cl", "2i", 0.2433, 0.4361, 0.8747]], "relaxed_in": "r²SCAN+rVV10", "starting_structure": "a calculated one from the Alexandria database"}, "values": {"magnetic_order": "ferromagnetic", "kind_of_order_is_decided_in_this_method": false, "net_moment_μB_per_formula_unit": 3.0, "magnetisation_T": 0.41, "site_moments_μB": {"U2": 2.71, "U1": 2.71, "Se1": -0.04, "Se2": -0.05}, "with_spin_orbit": {"sizes_of_spin_moments_μB": {"U": 2.58}, "net_spin_moment_μB_per_formula_unit": 2.89}, "without_it_on_the_same_k_points": {"sizes_of_spin_moments_μB": {"U": 2.71}, "net_spin_moment_μB_per_formula_unit": 3.0}}, "ground_state": {"method": "r²SCAN+rVV10", "program": "dft", "energy_above_hull_meV_per_atom": 69}, "notes_on_the_results": {"notes": ["By their coarse meshes of k-points, the list's energies can be several meV off.", "The runs in the list of orders had another structure, spin state or filling of the orbitals than the ground state, so their energies don't measure the coupling of its spins.", "The crystal's structure is within 0.1 Å of space group P2_1/m.", "The crystal's relaxation began in space group Pmmn with 6 atoms in the primitive cell, and didn't keep that symmetry.", "The magnetic order is undecided, since an order that lay near or below parallel spins in rougher runs has no final run on this structure. The values are for the lowest that has one. The pairs that Se bridges at over 140° are U–Se–U at 5.68 Å (149°).", "This is the lowest state found from 23 collinear starts. The list's distances and energies, per U, are from rougher runs with fewer k-points, on one structure from earlier in the search, far from the final one. With the two compared states relaxed and with the full k-points, the best other state lies 8.2 meV per U higher. The list leaves out further states, from −70 up.", "Parallel spins gain 260 meV per U by a distortion that changes the crystal's symmetry, to which an opposed order led. Much of that gain may come from another filling of the f orbitals, and not from the atoms' moves.", "Another order, which lay 72 meV per U below parallel spins in the rougher runs, has no final run on this state's structure. So their lead may be smaller."]}}